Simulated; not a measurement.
{"formula": "Sr2Pd3Zn5", "space_group": "Ibam", "property": "relaxed structure and formation energy", "method": {"name": "r²SCAN", "program": "dft", "known_error": "On alloys and other crystals with few anions or none in our tests, it missed measured formation enthalpies by 0.05 eV per atom and volumes by 1.5% on average. Its competing phases and elements may have used any of our builds. Put on one zero, their energies agreed within 0.13 meV per atom in nine of ten, but about one magnetic run in fifty ended in another state."}, "notes": ["The hull is built from a list of measured and predicted phases of these elements, in the same method. Most of those were relaxed by a learned potential and then loosely by DFT, which in a few left the potential's cell as it was.", "In our tests the cohesive energies of 22 transition metals missed by 0.4 eV per atom on average, and a compound carries its elements' errors in proportion.", "The states at the Fermi level are averaged over about 0.1 eV.", "A label such as Pd1 counts that element's sites, in the structure's order.", "The formation energy is relative to fcc Sr (ferromagnetic in r²SCAN, unlike the real metal; the moments lower that metal by about 8 meV per Sr atom), fcc Pd (ferromagnetic in r²SCAN, unlike the real metal; the moments lower that metal by about 10 meV per Pd atom) and hcp Zn.", "Our list of phases has no other structure of this formula, so none was compared."], "structure": {"cell": {"a": 10.259, "b": 12.398, "c": 6.25}, "sites": [["Sr", "8j", 0.2436, 0.124, 0], ["Pd", "4a", 0, 0, 0.25], ["Pd", "8j", 0.129, 0.3772, 0], ["Zn", "4b", 0.5, 0, 0.25], ["Zn", "8g", 0, 0.2545, 0.25], ["Zn", "8j", 0.124, 0.875, 0]], "relaxed_in": "r²SCAN", "before_relaxation": {"source": "a calculated one from the Alexandria database", "space_group": "Ibam", "cell": {"a": 10.305, "b": 12.462, "c": 6.407}, "sites": [["Sr", "8j", 0.2455, 0.124, 0], ["Pd", "4a", 0, 0, 0.25], ["Pd", "8j", 0.1272, 0.3759, 0], ["Zn", "4b", 0.5, 0, 0.25], ["Zn", "8g", 0, 0.2516, 0.25], ["Zn", "8j", 0.126, 0.8763, 0]]}}, "values": {"formation_energy_eV_per_atom": -0.494, "energy_above_hull_meV_per_atom": 39, "cohesive_energy_eV_per_atom": 2.82, "band_gap_eV": 0.0, "states_at_fermi_level_per_eV_per_atom": 0.42, "unenhanced_sommerfeld_coefficient_mJ_per_K2_per_mol_of_atoms": 0.99, "density_g_per_cm3": 6.86, "volume_Å3_per_atom": 19.87, "magnetic_order": "none", "dimensions_of_bonding": 3, "is_polar": false, "nearest_neighbours_Å": {"Pd–Zn": 2.53, "Sr–Zn": 3.32}, "neighbours": {"Sr": "10 Zn at 3.32 to 3.42 Å and 6 Pd at 3.32 to 3.39 Å", "Pd1": "6 Zn (4 at 2.54 and 2 at 3.16 Å), 2 Pd at 3.12 Å and 4 Sr at 3.32 Å [distorted cuboctahedron]", "Pd2": "5 Zn (1 at 2.53 and 4 at 2.55 Å) and 4 Sr (1 at 3.33, 1 at 3.35 and 2 at 3.39 Å)", "Zn1": "4 Pd at 2.55 Å, 4 Zn (2 at 3.04 and 2 at 3.12 Å) and 4 Sr at 3.42 Å", "Zn2": "3 Pd (2 at 2.55 and 1 at 3.16 Å), 5 Zn (2 at 2.58, 1 at 3.04 and 2 at 3.12 Å) and 4 Sr (2 at 3.36 and 2 at 3.41 Å)", "Zn3": "3 Pd (1 at 2.53 and 2 at 2.54 Å), 2 Zn at 2.58 Å and 4 Sr (1 at 3.32, 2 at 3.36 and 1 at 3.40 Å)"}, "lowest_mixture_of_other_formulas": [{"formula": "SrPd2Zn3", "space_group": "P6/mmm", "share_of_atoms": 0.7, "formation_energy_eV_per_atom": -0.561, "structure_is_by_analogy": true}, {"formula": "SrPdZn", "space_group": "P6_3/mmc", "share_of_atoms": 0.2, "formation_energy_eV_per_atom": -0.573, "structure_is_from": "Alexandria"}, {"formula": "SrZn5", "space_group": "Pnma", "share_of_atoms": 0.1, "formation_energy_eV_per_atom": -0.26, "structure_is_from": "the Materials Project"}], "energy_above_that_mixture_meV_per_atom": 39}, "notes_on_the_results": {"notes": ["DFT reaches this structure both by itself and after a learned potential has taken the relaxation's first steps. No distortion of lower symmetry was looked for, except any that an order of spins or orbitals brings, so the crystal may be unstable against one.", "No lower state came from starting with parallel or opposed spins."]}, "run_times": {"relaxation_and_ground_state": ["The learned potential PET-MAD, first guess at the structure, which DFT may not use (20 atoms): 16 s on 4 vCPUs (AMD EPYC).", "r²SCAN single point, 3 runs (20 atoms): from 17 s (96 k-points, light settings) to 58 s (24 k-points, spin-polarised) on 4 vCPUs, summing to 2.2 min.", "r²SCAN single point, 10 runs: from 9 s (20 atoms, 96 k-points, spin-polarised, light settings) to 46 s (40 atoms, 48 k-points, spin-polarised, light settings) on 16 vCPUs, summing to 3.7 min.", "r²SCAN relaxation, 2 runs (20 atoms): 9 s (45 k-points, 5 steps) and 25 s (96 k-points, 7 steps) on 16 vCPUs.", "r²SCAN single point with band energies (20 atoms, 144 k-points, bands at 122 k-points): 66 s on 16 vCPUs (Intel Xeon).", "Together these used 96 vCPU-minutes."]}}